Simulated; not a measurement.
{"formula": "GdPdAl", "space_group": "Pnma", "property": "Bader charges", "method": {"name": "r²SCAN, with Bader's analysis of the density", "program": "our DFT code", "known_error": "In our tests on over 100 crystals, our DFT code's and VASP's mean charges of an element differed by 0.01 e in the median, and by about 0.3 e at most, in perchlorates, where our DFT code's match a calculation with all the electrons."}, "notes": ["A Bader charge is not an oxidation state: in a salt it's usually smaller, and in an alloy it also counts how the atoms share the space.", "Our own script averages the atoms' charges, and gives any maximum of the density on a bond between two like atoms of a non-metal or metalloid to those atoms.", "Electrons between the atoms, as in an electride, count as an atom's unless the density has a maximum there.", "The remaining notes are on the crystal's structure and ground state.", "r²SCAN can choose the wrong magnetic order in a metal."], "caution": "The crystal's structure or ground state is in some doubt; see the notes after the results.", "values": {"mean_charges_e": {"Gd": 1.45, "Pd": -2.35, "Al": 0.9}, "mean_basin_volumes_Å3": {"Gd": 18.2, "Pd": 29.1, "Al": 13.1}}, "structure": {"cell": {"a": 7.002, "b": 4.456, "c": 7.753}, "sites": [["Gd", "4c", 0.0349, 0.25, 0.179], ["Pd", "4c", 0.2759, 0.25, 0.8827], ["Al", "4c", 0.1417, 0.25, 0.5635]], "relaxed_in": "r²SCAN", "starting_structure": "a calculated one from the Open Quantum Materials Database"}, "ground_state": {"method": "r²SCAN", "program": "our DFT code", "energy_above_hull_meV_per_atom": 0, "magnetic_order": "antiferromagnetic"}, "notes_on_the_results": {"notes": ["The remaining notes are on the crystal's structure and ground state.", "In its magnetic order, a distortion strains the crystal by up to 0.3%, which is averaged out in the structure that is given."]}, "run_times": {"this_property": ["Our DFT code, r²SCAN single point with Bader charges (24 atoms, 200 k-points, spin-polarised): 2.3 min on 16 vCPUs (AMD EPYC)."]}}